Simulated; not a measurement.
{"formula": "AgInTe2", "space_group": "I-42d", "property": "the band gap in LAK, TASK, mTASK or HLE17, semilocal stand-ins for a hybrid", "method": {"name": "a meta-GGA made for gaps, starting from the crystal as relaxed in r²SCAN+rVV10", "program": "VASP 6.6.1", "settings": {"functional": "mTASK"}, "run_in": "mTASK", "in_general": "Each meta-GGA is self-consistent on the ground state's structure and magnetic order, without spin–orbit coupling. In our tests against measured gaps, mean errors for s–p semiconductors and wide-gap insulators were: TASK +0.1 and −0.5 eV, mTASK +0.4 and +0.5, LAK −0.2 and −2.4, HLE17 −0.3 and −1.7, and r²SCAN −0.6 and −2.5. All were low for oxides with empty d shells, and TASK averaged −0.7 in oxides and fluorides. VASP gives the levels, and our own scripts find the band edges. Any check in GPAW calls Libxc through a wrapper of our own for LAK and HLE17, and makes some of its PAW files afresh."}, "structure": {"cell": {"a": 6.481, "c": 12.74}, "sites": [["Ag", "4a", 0, 0, 0], ["In", "4b", 0, 0, 0.5], ["Te", "8d", 0.2459, 0.25, 0.125]], "relaxed_in": "r²SCAN+rVV10", "starting_structure": "a measured one from the Crystallography Open Database"}, "values": {"band_gap_in_mTASK_in_eV": 1.29, "excess_of_the_least_direct_gap_over_the_band_gap_in_mTASK_in_eV": 0}, "notes_on_the_results": {"notes": ["Band gap in mTASK, by VASP, on the structure that r²SCAN+rVV10 gave: 1.29 eV, direct, at Γ.", "Band gap in r²SCAN+rVV10 itself, by our DFT code in the ground state: 0.56 eV, direct, at Γ."]}, "run_times": {"this_calculation": ["VASP, mTASK ground state and band-edge search (8 atoms, 75 k-points): 3.1 min on 16 vCPUs (AMD EPYC)."]}}